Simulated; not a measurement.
{"formula": "Ni3Ir13", "space_group": "Amm2", "property": "Mössbauer parameters", "of": {"nucleus": "193Ir"}, "method": {"name": "r²SCAN", "program": "dft", "known_error": "These runs use the DFT code's usual PAW data, as the ground state did."}, "notes": ["The hyperfine field rests on the calculated magnetic order, leaves out its orbital and dipolar parts, which can be as large, and isn't given as a value. It has hardly been tested at this nucleus, and may be several times off.", "Spin–orbit coupling is left out, which can move the gradients at and beside Ir. In our tests it moved some heavy elements' by next to nothing, and Bi's in Bi₂Se₃ by over half.", "The gradients are those of the magnetic state, whose order, uneven filling of the orbitals or slight distortion can give a site a gradient or an asymmetry that the structure's symmetry forbids.", "A range runs over a site's atoms, which the magnetic state makes differ.", "The remaining notes are on the crystal's structure and ground state.", "r²SCAN can give a metal moments that are too large, or that the real one lacks, and can choose the wrong order."], "caution": "Some of these results are doubtful; see the notes after them.", "values": {"sites": {"Ir1": {"isomer_shift_mm_per_s": 0.21, "quadrupole_splitting_mm_per_s": -0.38, "Vzz_1e21_V_per_m2": -2.45, "asymmetry": 0.14, "Vzz_axis": "along b", "contact_hyperfine_field_T": null}, "Ir2": {"isomer_shift_mm_per_s": 0.11, "quadrupole_splitting_mm_per_s": 0.7, "Vzz_1e21_V_per_m2": 4.16, "asymmetry": 0.75, "Vzz_axis": "along c", "contact_hyperfine_field_T": null}, "Ir3": {"isomer_shift_mm_per_s": 0.25, "quadrupole_splitting_mm_per_s": 0.7, "Vzz_1e21_V_per_m2": 4.4, "asymmetry": 0.42, "Vzz_axis": "at 68° to its shortest bond (to Ir)", "contact_hyperfine_field_T": null}, "Ir4": {"isomer_shift_mm_per_s": 0.13, "quadrupole_splitting_mm_per_s": 0.42, "Vzz_1e21_V_per_m2": 2.66, "asymmetry": 0.37, "Vzz_axis": "at 53° to its shortest bond (to Ir)", "contact_hyperfine_field_T": null}, "Ir5": {"isomer_shift_mm_per_s": 0.18, "quadrupole_splitting_mm_per_s": {"from": -0.52, "to": -0.5}, "Vzz_1e21_V_per_m2": {"from": -3.38, "to": -3.24}, "asymmetry": {"from": 0.04, "to": 0.1}, "contact_hyperfine_field_T": null}, "Ir6": {"isomer_shift_mm_per_s": {"from": 0.18, "to": 0.19}, "quadrupole_splitting_mm_per_s": {"from": 0.33, "to": 0.36}, "Vzz_1e21_V_per_m2": {"from": 2.17, "to": 2.27}, "asymmetry": {"from": 0.01, "to": 0.31}, "contact_hyperfine_field_T": null}, "Ir7": {"isomer_shift_mm_per_s": 0.24, "quadrupole_splitting_mm_per_s": 0.42, "Vzz_1e21_V_per_m2": 2.61, "asymmetry": {"from": 0.5, "to": 0.53}, "Vzz_axis": "at 23° to its shortest bond (to Ni)", "contact_hyperfine_field_T": null}}, "mean_isomer_shift_mm_per_s": 0.19}, "structure": {"cell": {"a": 5.424, "b": 8.639, "c": 9.353}, "sites": [["Ni", "2a", 0, 0, 0], ["Ni", "4c", 0.2495, 0, 0.2487], ["Ir", "2a", 0, 0, 0.4986], ["Ir", "2b", 0.5, 0, 0.4992], ["Ir", "2b", 0.5, 0, 0.9976], ["Ir", "4c", 0.2501, 0, 0.7494], ["Ir", "4d", 0, 0.247, 0.3311], ["Ir", "4e", 0.5, 0.2463, 0.3314], ["Ir", "8f", 0.2479, 0.2461, 0.0828]], "relaxed_in": "r²SCAN", "starting_structure": "a calculated one from the Alexandria database"}, "ground_state": {"method": "r²SCAN", "program": "dft", "energy_above_hull_meV_per_atom": 80, "magnetic_order": "antiferromagnetic"}, "notes_on_the_results": {"notes": ["The parameters are for atoms at rest. Velocities are for the γ ray of 73 keV. The splitting has the sign of eQVzz, for the ground level's tabulated quadrupole moment Q of +751 mb (Stone, IAEA, INDC(NDS)-0833, 2021). A site's number counts its element's sites in the structure's order.", "At Ir1, a coarser mesh of k-points changes the quadrupole splitting by 0.05 mm/s.", "At Ir1 the calculation gives a contact hyperfine field of size 3.2 T.", "At Ir2, a coarser mesh of k-points changes the quadrupole splitting by 0.03 mm/s.", "At Ir2 the calculation gives a contact hyperfine field of size 0.8 T.", "At Ir3 the calculation gives a contact hyperfine field of size 7.6 T.", "At Ir4, a coarser mesh of k-points changes the quadrupole splitting by 0.05 mm/s.", "At Ir4 the calculation gives a contact hyperfine field of size 0.3 T.", "At Ir5, a coarser mesh of k-points changes the quadrupole splitting by 0.09 mm/s.", "At Ir5 the calculation gives a contact hyperfine field of size 4.6 to 5.4 T.", "At Ir6, a coarser mesh of k-points changes the quadrupole splitting by 0.09 mm/s.", "At Ir6 the calculation gives a contact hyperfine field of size 6.6 to 7.6 T.", "At Ir7, a coarser mesh of k-points changes the quadrupole splitting by 0.08 mm/s.", "At Ir7 the calculation gives a contact hyperfine field of size 6.6 to 7.4 T.", "By Löwdin's projections in the DFT code, Ir2's d orbitals hold 7.86 electrons, and dxy + dx²−y² − (dxz + dyz)/2 − dz² is −0.02, with z along the axis of Vzz; Ir3's d orbitals hold 7.88 electrons, and dxy + dx²−y² − (dxz + dyz)/2 − dz² is −0.04, with z along the axis of Vzz; Ir5's d orbitals hold 7.90 electrons, and dxy + dx²−y² − (dxz + dyz)/2 − dz² is 0.00, with z along the axis of Vzz. These counts move charge from anions to cations, so they compare only between sites with like neighbours, and to about 0.03 electron. A positive imbalance makes Vzz more positive, but uneven p orbitals, which aren't counted, often outweigh it.", "The isomer shift is against Ir metal, from the density at the nucleus by a straight line that is fitted to the measured shifts of 7 sites. So few sites make the known error itself unsure, and five of them are complex ions, which we calculated in salts of our own choice."]}, "run_times": {"this_property": ["r²SCAN single point with electric field gradients (32 atoms, 216 k-points, spin-polarised): 9.1 min on 16 vCPUs (Intel Xeon).", "r²SCAN single point with electric field gradients on a coarser k-mesh as a check (32 atoms, 128 k-points, spin-polarised): 7.3 min on 16 vCPUs (Intel Xeon).", "r²SCAN single point (32 atoms, 224 k-points, spin-polarised): 32 min on 16 vCPUs (AMD EPYC).", "Together these used 13 vCPU-hours."]}}